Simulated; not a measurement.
{"formula": "Sb2O5", "space_group": "C2/c", "property": "relaxed structure and ground state", "method": {"name": "LDA", "program": "dft", "in_general": "The crystal is relaxed with density functional theory in a plane-wave PAW code, using LDA, the local density approximation, with spin. DFT starts from a learned potential's guess (PET-MAD or PET-OMat) where that lies near the starting structure, and from the starting structure too where the guess goes far. A few collinear magnetic orders are tried wherever a moment survives, and the relaxation keeps the starting symmetry unless such an order lowers it. All this is at 0 K, for perfectly ordered crystals, without zero-point energy, spin–orbit coupling, a Hubbard U or long-range dispersion forces.", "caveats": ["Its PAW files were made for PBE, and in tests two programs' LDA formation energies typically differed by 0.01 eV per atom, and by 0.02 in oxides.", "This is the usual monoclinic Sb₂O₅. An early report has it as cubic."]}, "values": {"volume_Å3_per_atom": 11.29, "density_g_per_cm3": 6.8, "formation_energy_eV_per_atom": -1.561, "band_gap_eV": 0.84, "least_direct_gap_eV": 0.91, "magnetic_order": "none"}, "structure": {"cell": {"a": 12.615, "b": 4.767, "c": 5.414, "beta": 103.87}, "sites": [["Sb", "8f", 0.1376, 0.241, 0.2783], ["O", "4e", 0, 0.4256, 0.25], ["O", "8f", 0.1009, 0.0887, 0.9447], ["O", "8f", 0.2027, 0.4196, 0.6241]], "relaxed_in": "LDA", "starting_structure": "a measured one from the Crystallography Open Database", "before_relaxation": {"space_group": "C2/c", "cell": {"a": 12.646, "b": 4.782, "c": 5.425, "beta": 103.91}, "sites": [["Sb", "8f", 0.1378, 0.2409, 0.2798], ["O", "4e", 0, 0.4194, 0.25], ["O", "8f", 0.1029, 0.0853, 0.949], ["O", "8f", 0.2029, 0.4201, 0.6248]]}}, "measured": ["Measured at an unlisted temperature: a = 12.646 Å, b = 4.782 Å, c = 5.425 Å and β = 103.91° (Jansen, Acta Crystallographica B, 1979; COD 9011205). The relaxed volume is 0.7% smaller. In the measured cell, the relaxed fractional coordinates put every atom within 0.04 Å of its measured place."], "notes_on_the_results": {"notes": ["Relaxed Sb₂O₅: space group C2/c, 14 atoms in the primitive cell, 11.29 Å³ per atom, 6.80 g/cm³", "Neighbours: Sb has 6 O at 1.90 to 2.10 Å [SbO₆ octahedron, uneven bonds, angles 77 to 96°]. O1 has 2 Sb at 1.92 Å (125° apart). O2 has 2 Sb at 1.90 and 1.92 Å (137° apart). O3 has 3 Sb (1 at 2.04, 1 at 2.08 and 1 at 2.10 Å). The shortest Sb–Sb distance is 3.25 Å.", "Formation energy: −1.561 eV per atom, from rhombohedral Sb (space group R-3m) and O₂ molecules.", "Magnetism: no moments survive from a start with parallel spins.", "Band gap (LDA): 0.84 eV, indirect, from a point near k = (0.22, 0, −0.16) to Γ. At their nearest, the two edges' k-points lie 0.20 Å⁻¹ apart. The least direct gap is 0.91 eV, at Γ. Here k is in the reciprocal axes of the conventional cell."]}, "run_times": {"this_calculation": ["LDA single point, 2 runs (14 atoms): 6 s (60 k-points, spin-polarised) and 8 s (240 k-points) on 4 vCPUs (AMD EPYC).", "LDA relaxation (14 atoms, 60 k-points, 7 steps): 7 s on 4 vCPUs (AMD EPYC).", "LDA relaxation (14 atoms, 120 k-points, 2 steps): 5 s on 16 vCPUs (Intel Xeon).", "LDA single point with band energies (14 atoms, 162 k-points, bands at 238 k-points): 12 s on 16 vCPUs (Intel Xeon).", "LDA single point with band energies (14 atoms, 162 k-points, bands at 15 k-points): 7 s on 4 vCPUs (AMD EPYC).", "Together these used 6.4 vCPU-minutes."]}}